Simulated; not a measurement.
{"formula": "BaYb2O4", "space_group": "Pnma", "property": "Bader charges", "method": {"name": "r²SCAN, with Bader's analysis of the density", "program": "our DFT code", "known_error": "In our tests on over 100 crystals, our DFT code's and VASP's mean charges of an element differed by 0.01 e in the median, and by about 0.3 e at most, in perchlorates, where our DFT code's match a calculation with all the electrons."}, "notes": ["A Bader charge is not an oxidation state: in a salt it's usually smaller, and in an alloy it also counts how the atoms share the space.", "Our own script averages the atoms' charges, and gives any maximum of the density on a bond between two like atoms of a non-metal or metalloid to those atoms.", "The values leave out spin–orbit coupling.", "The remaining notes are on the crystal's structure and ground state.", "r²SCAN binds trivalent Yb too weakly, by about 0.6 eV for each Yb atom beyond its usual error, and divalent YbCl₂ by 0.4, in our tests against measurement. It also puts Yb's filled 4f levels too high, which narrows the gap of a compound of divalent Yb or closes it.", "The ground state's band edges weren't searched for again with spin–orbit coupling, so its gap with that may be too wide. The ground state's two gaps alone don't show whether spin–orbit coupling has inverted the bands.", "Beside the open 4f shell of trivalent Ce, Eu or Yb, the gap in r²SCAN usually opens at the 4f levels, and was 4 to 8 times too narrow in our tests on five oxides.", "With spin–orbit coupling a gap in r²SCAN is usually too narrow, unless the bands are inverted, so it needn't be nearer the real one than the gap without.", "r²SCAN can choose the wrong magnetic order, or give one to a crystal that really has none."], "caution": "The crystal's structure or ground state is in some doubt; see the notes after the results.", "structure": {"cell": {"a": 10.287, "b": 3.401, "c": 11.982}, "sites": [["Ba", "4c", 0.2464, 0.25, 0.15], ["Yb", "4c", 0.0787, 0.25, 0.8921], ["Yb", "4c", 0.0723, 0.25, 0.389], ["O", "4c", 0.0692, 0.25, 0.5734], ["O", "4c", 0.2919, 0.25, 0.8424], ["O", "4c", 0.3862, 0.25, 0.5167], ["O", "4c", 0.4789, 0.25, 0.283]], "relaxed_in": "r²SCAN", "starting_structure": "a calculated one from the Materials Project"}, "values": {"mean_charges_e": {"Ba": 1.51, "Yb": 2.11, "O": -1.43}, "mean_basin_volumes_Å3": {"Ba": 21.8, "Yb": 12.4, "O": 14.5}}, "ground_state": {"method": "r²SCAN", "program": "our DFT code", "energy_above_hull_meV_per_atom": 0, "magnetic_order": "ferromagnetic", "kind_of_order_is_decided_in_this_method": false}, "notes_on_the_results": {"notes": ["The remaining notes are on the crystal's structure and ground state.", "Learned potentials relaxed some other structures of this formula and put them higher, and DFT didn't calculate them, so one may still be lower.", "The magnetic order is undecided, since the lowest states are too close to rank with confidence."]}, "run_times": {"this_property": ["Our DFT code, r²SCAN single point with Bader charges (28 atoms, 96 k-points, spin-polarised): 3.2 min on 16 vCPUs (AMD EPYC)."]}}